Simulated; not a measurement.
{"formula": "SnCl2·2H2O", "space_group": "P2_1/c", "property": "band gap", "method": {"name": "HSE06, without phonons or spin–orbit coupling, but for the values that name the coupling", "program": "dft", "known_error": "In our tests on crystals of molecules or rare-gas atoms, HSE06's gap was 2 to 4.6 eV narrower than our G₀W₀'s and 3.8 narrower than one measured band gap, though 0.3 above one edge of absorption."}, "notes": ["HSE06's band edges were sought on its k-mesh, at points where the ground state's bands lie at or near their edges, and where its own levels pointed to a narrower gap. So a place that symmetry doesn't fix is usually taken from those bands, and is only rough.", "The change that spin–orbit coupling makes to the gap is from HSE06 made self-consistent with it.", "Coordinates of k are in the reciprocal axes of the conventional cell."], "values": {"band_gap_eV": 4.77, "gap_type": "indirect", "valence_top_at": "near k = (0.08, 0.3, −0.19)", "conduction_bottom_at": "near k = (0.5, 0.17, 0)", "least_direct_gap_eV": 4.87, "least_direct_gap_at": "near k = (0.33, 0.25, 0)", "band_gap_with_spin_orbit_eV": 4.74, "least_direct_gap_with_spin_orbit_eV": 4.83}, "structure": {"cell": {"a": 8.937, "b": 7.109, "c": 8.811, "beta": 113.43}, "sites": [["Sn", "4e", 0.1231, 0.2481, 0.473], ["O", "4e", 0.395, 0.1678, 0.0891], ["O", "4e", 0.4326, 0.7025, 0.5944], ["H", "4e", 0.3432, 0.7111, 0.038], ["H", "4e", 0.4013, 0.0279, 0.0983], ["H", "4e", 0.4528, 0.1984, 0.0157], ["H", "4e", 0.4905, 0.7476, 0.2067], ["Cl", "4e", 0.1962, 0.5007, 0.2061], ["Cl", "4e", 0.2244, 0.008, 0.324]], "relaxed_in": "r²SCAN+rVV10", "starting_structure": "a calculated one from the Materials Project"}, "ground_state": {"method": "r²SCAN+rVV10", "program": "dft", "energy_above_hull_meV_per_atom": 0, "band_gap_eV": 4.16, "band_gap_with_spin_orbit_eV": 4.13, "magnetic_order": "none"}, "run_times": {"this_property": ["HSE06 single point with band energies, 2 runs (36 atoms): 19 s (8 k-points, bands at 3 k-points) and 39 s (18 k-points, bands at 11 k-points) on 16 vCPUs (AMD EPYC).", "HSE06+SOC single point with band energies (36 atoms, 8 k-points, bands at 3 k-points): 90 s on 32 vCPUs (AMD EPYC).", "Together these used 63 vCPU-minutes."]}}